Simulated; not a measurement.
{"formula": "Ge2SeS", "space_group": "Pmc2_1", "property": "point defect", "of": {"defect": "Ga on Ge's site", "site": ["Ge", "2b", 0.5, 0.3558, 0.2485]}, "method": {"name": "HSE06 supercell at one k-point, with the atoms held where r²SCAN+rVV10 left them after a search in PBEsol, and corrected for its size", "program": "VASP 6.6.1, with our DFT code for the band gap and the permittivities, our DFT code for the step to the valence-band top, and pydefect 0.10.1 for the correction", "known_error": "Twenty donors' levels were 0.13 eV from measured ones on average, but the eight deeper than 0.1 eV were 0.3 off and the worst 1.2. Any check of this hybrid's levels against measurement, here or in the notes, used r²SCAN's step from the supercell's highest filled level to the valence-band top. None was repeated with the hybrid's own step, which is used here. That step is calculated in our DFT code, and is taken to be the same in VASP."}, "notes": ["Only the nearest neighbours are listed, so longer bonds may be left out.", "The remaining notes are on the crystal's structure and ground state.", "The gap in r²SCAN+rVV10 is typically 20 to 30% too narrow, by our tests."], "caution": "Some of these results are doubtful; see the notes after them.", "structure": {"cell": {"a": 3.703, "b": 4.499, "c": 10.748}, "sites": [["Ge", "2a", 0, 0.1086, 0], ["Ge", "2b", 0.5, 0.3558, 0.2485], ["Se", "2a", 0, 0.2617, 0.7685], ["S", "2b", 0.5, 0.2392, 0.4682]], "relaxed_in": "r²SCAN+rVV10", "starting_structure": "a calculated one from the Materials Project"}, "values": {"host_band_gap_eV": 1.55, "stable_charges": [1, 0, -1], "transition_levels": [{"charges": "+1/0", "above_valence_band_eV": 0.53, "below_conduction_band_eV": 1.02}, {"charges": "0/-1", "above_valence_band_eV": 0.55, "below_conduction_band_eV": 1.0}]}, "ground_state": {"method": "r²SCAN+rVV10", "program": "our DFT code", "energy_above_hull_meV_per_atom": 31, "magnetic_order": "none"}, "notes_on_the_results": {"notes": ["Charges from +1 to −1 were calculated, in a supercell of 48 atoms whose images lie 9.7 Å apart. There, at one mean-value k-point, away from Γ, VASP relaxed eight defect structures with PBEsol, and then, with r²SCAN+rVV10, the best at each charge that the defect held. A relaxation stops, often at its first step in the second functional, once it is predicted to gain under 4 meV more in the first or 8 meV in the second, and that gain is counted. One that runs out of steps may have up to 50 meV left. The size correction (after Kumagai and Oba) uses a static permittivity of 17 to 22 by axis. Of two sites it is on the one that is lowest at a charge of −1, by 0.01 eV in PBEsol. Its other charges were started only there, and on another site its levels may differ.", "VASP then ran HSE06 on three of the defect's structures and on the perfect cell, with the atoms held. Those are the states that were stable in r²SCAN or might become so, and the hybrid hasn't tested any other charge. The valence-band top is the perfect cell's highest level, moved by HSE06's own step from its k-point to the true top, and the gap of 1.6 eV is HSE06's by our DFT code. The step from the perfect cell's highest filled level to the valence-band top is 0.27 eV, by two HSE06 runs in our DFT code on r²SCAN+rVV10's structures: the perfect supercell at its one k-point, and the crystal's own cell on a k-mesh. Having only one k-point shifts that level, usually downwards through the exact exchange, and counting the step from it cancels that error.", "As the Fermi level rises through the gap, the defect's charge goes from +1 to 0, then −1. (+1/0) lies 0.53 eV above the valence-band top and 1.02 eV below the conduction-band bottom. (0/−1) lies 0.55 eV above the valence-band top and 1.00 eV below the conduction-band bottom.", "Counting from the valence-band top, the study from r²SCAN+rVV10's energies, in the same gap, has (+1/0) at 0.40 eV; (0/−1) at 0.53 eV.", "At a charge of −1, it has 1 S at 2.61 Å, 2 Se at 2.63 Å and 2 Ge at 3.01 to 3.09 Å, where Ge had 1 S at 2.42 Å and 2 Se at 2.54 Å, and lies 0.3 Å off the site. At a charge of 0, with one unpaired electron and 43% of the atoms' spin on one Ga, it has 1 S at 2.38 Å and 2 Se at 2.49 Å, where Ge had 1 S at 2.42 Å and 2 Se at 2.54 Å. At a charge of +1, it has 1 S at 2.21 Å and 2 Se at 2.34 Å, where Ge had 1 S at 2.42 Å and 2 Se at 2.54 Å, and lies 0.8 Å off the site.", "The charge 0 is stable by only 0.01 eV, which is within this method's error, so it may not be stable at all."]}, "run_times": {"this_property": ["Our DFT code, r²SCAN single point, 2 runs (8 atoms): 10 s (60 k-points) and 10 s (210 k-points) on 4 vCPUs (Intel Xeon 6975P-C).", "Our DFT code, r²SCAN single point with band energies, 5 runs (8 atoms): from 6 s (60 k-points, bands at 10 k-points) to 17 s (60 k-points, bands at 84 k-points) on 4 vCPUs, summing to 50 s.", "Our DFT code, HSE06 single point with band energies (8 atoms, 96 k-points, bands at 4 k-points): 69 s on 16 vCPUs (AMD EPYC).", "Our DFT code, r²SCAN DFPT Γ-point phonons, permittivity and Born charges with their ground state (8 atoms, 120 k-points, 360-point k-mesh for the density and further k-points of its own for the field's response): 1.8 min on 16 vCPUs (AMD EPYC).", "pydefect, finite-size charge corrections, 9 runs: 2 to 3 s each on 4 vCPUs (AMD EPYC), summing to 20 s.", "Our DFT code, HSE06 single point of the perfect supercell for the step to the valence-band top (48 atoms, 1 k-point): 40 s on 16 vCPUs (Intel Xeon).", "Our DFT code, HSE06 single point with band edges for the step to the valence-band top (8 atoms, 126 k-points): 11 s on 16 vCPUs (Intel Xeon).", "Its runs, timed or not, include those on the perfect crystal, and the semilocal search for the defect's structures."]}}